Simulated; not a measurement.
{"formula": "Sr2Ge3", "space_group": "Cmcm", "property": "Bader charges", "method": {"name": "r²SCAN, with Bader's analysis of the density", "program": "our DFT code", "known_error": "In our tests on over 100 crystals, our DFT code's and VASP's mean charges of an element differed by 0.01 e in the median, and by about 0.3 e at most, in perchlorates, where our DFT code's match a calculation with all the electrons."}, "notes": ["Sites are numbered by element in the order of the structure's list, and are given only where an element's atoms differ by 0.05 e or more.", "A Bader charge is not an oxidation state: in a salt it's usually smaller, and in an alloy it also counts how the atoms share the space.", "Our own script averages the atoms' charges, and gives any maximum of the density on a bond between two like atoms of a non-metal or metalloid to those atoms.", "Electrons between the atoms, as in an electride, count as an atom's unless the density has a maximum there."], "structure": {"cell": {"a": 4.708, "b": 27.816, "c": 4.153}, "sites": [["Sr", "4c", 0, 0.0736, 0.25], ["Sr", "4c", 0, 0.7977, 0.25], ["Ge", "4c", 0, 0.3779, 0.25], ["Ge", "4c", 0, 0.4742, 0.25], ["Ge", "4c", 0, 0.6776, 0.25]], "relaxed_in": "r²SCAN", "starting_structure": "a calculated one from the Alexandria database"}, "values": {"mean_charges_e": {"Sr": 1.35, "Ge": -0.9}, "charges_of_unlike_sites_e": {"Sr1": 1.4, "Sr2": 1.3, "Ge1": -0.82, "Ge2": -0.68, "Ge3": -1.2}, "mean_basin_volumes_Å3": {"Sr": 21.0, "Ge": 31.3}}, "ground_state": {"method": "r²SCAN", "program": "our DFT code", "energy_above_hull_meV_per_atom": 58, "magnetic_order": "none"}, "run_times": {"this_property": ["Our DFT code, r²SCAN single point with Bader charges (10 atoms, 336 k-points): 46 s on 4 vCPUs (AMD EPYC)."]}}